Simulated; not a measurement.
{"formula": "Cs3Ca2Cl6", "space_group": "I4/mmm", "property": "relaxed structure and formation energy", "method": {"name": "r²SCAN+rVV10", "program": "dft", "known_error": "On compounds with a large volume per atom in our tests, it missed measured formation enthalpies by 0.06 eV per atom and volumes by 1.7% on average. Its competing phases and elements may have used any of our builds. Put on one zero, their energies agreed within 0.13 meV per atom in nine of ten, but about one magnetic run in fifty ended in another state."}, "notes": ["A learned potential took the relaxation's first steps, and DFT finished it. No distortion of lower symmetry was looked for, except any that an order of spins or orbitals brings, so the crystal may be unstable against one.", "A label such as Cs1 counts that element's sites, in the structure's order.", "The formation energy is relative to bcc Cs, fcc Ca and Cl₂ molecules.", "Our list of phases has no other structure of this formula, so none was compared.", "Its gap is called direct or indirect in the zone of the magnetic cell, which is twice as large as the crystal's primitive cell and folds its bands.", "r²SCAN+rVV10 can choose the wrong magnetic order, or give one to a crystal that really has none."], "values": {"formation_energy_eV_per_atom": -2.421, "energy_above_hull_meV_per_atom": 53, "cohesive_energy_eV_per_atom": 3.75, "band_gap_eV": 1.27, "gap_is_direct": false, "least_direct_gap_eV": 1.31, "density_g_per_cm3": 3.0, "volume_Å3_per_atom": 34.83, "magnetic_order": "antiferromagnetic", "kind_of_order_is_decided_in_this_method": true, "net_moment_μB_per_formula_unit": 0.0, "dimensions_of_bonding": 3, "is_polar": false, "nearest_neighbours_Å": {"Ca–Cl": 2.7, "Cs–Cl": 3.39}, "neighbours": {"Cs1": "8 Cl at 3.57 Å [CsCl₈ cube]", "Cs2": "9 Cl (1 at 3.39, 4 at 3.63 and 4 at 3.82 Å)", "Ca": "5 Cl (4 at 2.70 and 1 at 2.71 Å) [CaCl₅ square pyramid]", "Cl1": "1 Ca at 2.71 Å and 5 Cs (1 at 3.39 and 4 at 3.82 Å)", "Cl2": "2 Ca at 2.70 Å (178° apart) and 4 Cs (2 at 3.57 and 2 at 3.63 Å)"}, "lowest_mixture_of_other_formulas": [{"formula": "CsCaCl3", "space_group": "Pm-3m", "share_of_atoms": 0.682, "formation_energy_eV_per_atom": -2.691, "structure_is_from": "the Materials Project"}, {"formula": "CsCl", "space_group": "Pm-3m", "share_of_atoms": 0.273, "formation_energy_eV_per_atom": -2.341, "structure_is_from": "the Materials Project"}, {"formula": "Ca", "share_of_atoms": 0.045}], "energy_above_that_mixture_meV_per_atom": 53}, "structure": {"cell": {"a": 5.396, "c": 26.312}, "sites": [["Cs", "2a", 0, 0, 0], ["Cs", "4e", 0, 0, 0.1808], ["Ca", "4e", 0, 0, 0.4129], ["Cl", "4e", 0, 0, 0.3098], ["Cl", "8g", 0, 0.5, 0.0887]], "relaxed_in": "r²SCAN+rVV10", "before_relaxation": {"source": "a calculated one from the Alexandria database", "space_group": "I4/mmm", "cell": {"a": 5.481, "c": 27.201}, "sites": [["Cs", "2a", 0, 0, 0], ["Cs", "4e", 0, 0, 0.1819], ["Ca", "4e", 0, 0, 0.4099], ["Cl", "4e", 0, 0, 0.3094], ["Cl", "8g", 0, 0.5, 0.0896]]}}, "notes_on_the_results": {"notes": ["The hull is built from a list of measured and predicted phases of these elements, in the same method. Most of those were relaxed by a learned potential and then loosely by DFT, which in a few left the potential's cell as it was. Unlike the crystal, the competing phases and elements weren't searched for opposed orders of spins that no one atom holds, which could lower some of them.", "Through its 5 Cl, Ca shares corners with 4 Ca (Ca–Cl–Ca 178°). That count leaves out Cs.", "Each spin is spread over several atoms or lies between them. The spin density's absolute value adds up to 0.94 μB per formula unit, and the moments within atomic spheres, without their signs, to 0.13. The state that counts as parallel spins has a net moment of 1.00 μB per formula unit."]}, "run_times": {"relaxation_and_ground_state": ["r²SCAN+rVV10 single point, 5 runs (11 atoms): from 11 s (64 k-points, light settings) to 45 s (64 k-points, spin-polarised, light settings) on 4 vCPUs (Intel Xeon), summing to 2.4 min.", "r²SCAN+rVV10 single point, 4 runs (22 atoms, 32 k-points, spin-polarised, light settings): 9 to 23 s each on 16 vCPUs (Intel Xeon), summing to 52 s.", "r²SCAN+rVV10 relaxation, 4 runs (11 atoms): from 8 s (64 k-points, 5 steps) to 19 s (64 k-points, spin-polarised, 7 steps) on 16 vCPUs (Intel Xeon), summing to 45 s.", "r²SCAN+rVV10 single point, 16 runs (spin-polarised): from 9 s (11 atoms, 36 k-points, light settings) to 5.0 min (22 atoms, 100 k-points) on 4 vCPUs (Intel Xeon), summing to 20 min.", "r²SCAN+rVV10 single point with band energies, 2 runs (22 atoms, 100 k-points, spin-polarised): 42 s (bands at 45 k-points) and 99 s (bands at 48 k-points) on 16 vCPUs (Intel Xeon).", "Together these used 2.6 vCPU-hours."]}}